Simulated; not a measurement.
{"material": "amorphous SiO₂/largely crystalline HfO₂ with an oxide layer of 75% Sr and 25% Sn", "family": "dipole layers between amorphous silica and largely crystalline hafnia", "design": {"dopant": "Sr", "codopant": "Sn", "share": 25}, "added_cations_1e14_per_cm2": {"Sn": 1.81, "Sr": 5.44}, "method": "Learned potentials made this structure. NEP89 quenched the two films, and PET-MAD relaxed them, and then, with every mass set to 25 u, melted the middle of the stack at 5000 K, held it at 3200 K for 4.5 ps, cooled it to 1400 K in 9 ps and then to 100 K, and relaxed it. r²SCAN at 500 eV (PAW, Γ point, dipole correction) then relaxed it for up to 12 steps, towards 0.12 eV/Å. Atoms tagged 0 stayed where the potentials put them, and those tagged 2 moved as one body. The undoped stacks' and crystalline oxides' values were calculated beforehand in the DFT code, with the same PAW files. A threshold shift is the vacuum step of a blank, which is the same stack with a layer of HfO₂, less this stack's.", "check_against_measurements": "This method missed its check: for six elements, differences between mean shifts were 0.32 V off, where 0.25 was allowed and predicting no change gives 0.44. That supports a large change's direction, and not its size. The other quantities are unchecked. No measured shift was compared for Sn. Measured with Sr alone, in other stacks: the most negative of five caps of unknown dose (Kirsch et al., Applied Physics Letters, 2008), whose shifts were 0.25 to 0.6 V in size (Sivasubramani et al., VLSI Symposium 2007).", "limits": "There is no silicon channel, gate metal or fixed charge, and the layer was put at the interface by hand. The potentials have no explicit long-range electrostatics. PET-MAD's energies favour large dipoles more than r²SCAN's do, so it probably exaggerates differences between layers. The slab's free faces can set its gap. The melt's height is fixed by an assumed volume for each oxide, which the added thickness mostly repeats.", "note": "This is one small glass. Its step scatters from glass to glass by 0.6 to 1.2 V, depending on the layer, so only the mean of many is a prediction. A state's shares are as the DFT code divides it among the atoms, and another division would give other shares.", "zero_of_the_shifts": "The blank only adds HfO₂ to HfO₂, which should shift nothing, yet its vacuum step lies 0.26 ± 0.05 V from that of the stack with no layer, for an unknown cause. So the zero of these shifts is unsure by about that much, and those from the blank were mostly more negative than the measured ones.", "threshold_shift_of_all_cells_V": {"mean": -0.89, "standard_error": 0.088, "cells": 121, "mean_from_the_stack_with_no_layer": -0.623}, "r2SCAN": {"vacuum_step_hafnia_less_silica_eV": -1.237, "slab_gap_eV": 4.089, "highest_filled_state_shares": {"O": 0.94, "Si": 0.03, "Hf": 0.0, "Sn": 0.0, "Sr": 0.02}, "lowest_empty_state_shares": {"O": 0.61, "Si": 0.07, "Hf": 0.06, "Sn": 0.19, "Sr": 0.08}, "threshold_shift_V": 0.268, "largest_force_left_eV_per_angstrom": 0.058, "dopants": {"Sn": {"effective_coordination_number": 4.93, "oxygen_bond_angstrom": 2.006, "share_of_its_oxygens_on_Si": 0.9, "share_of_its_oxygens_on_Hf": 0.1}, "Sr": {"effective_coordination_number": 5.41, "oxygen_bond_angstrom": 2.591, "share_of_its_oxygens_on_Si": 0.73, "share_of_its_oxygens_on_Hf": 0.53}}, "Si_O_Si_bridges": 36, "oxygens_on_one_Si": 24, "O_O_bonds": 0}, "structure_from_the_learned_potentials": {"cell_angstrom": [10.5, 10.5, 29.0], "elements": "O O O Si O O Si O O Si Si Si O O Si Si O Si O Si O Si Si Si O O Si O Si O O O Si Si O O Si O O Si O O Si O O O O O O O O O O Si O Si Si O O Si O O O O O O O O Si O O O O Hf Hf O O O O O O O O Hf Hf O O Hf O O O Hf O O O O Hf Hf O O O O Hf O Hf O O O Hf O Hf Hf O O O O O Hf Hf Hf O O O Hf Hf O O Hf O Hf O O O Hf O Hf O O O O Hf O Hf O O O Sn O Sr O O Sr O O Sr Sn Sr O O Sr Sr O", "tags": "011011110011110001000010000011011101011110111101000011001110011110001010212112212221211212111111112222111222212212111221122122111222221121122211111111111111111111", "positions_angstrom": [[9.99, 1.163, 5.345], [6.92, 0.403, 11.048], [6.42, 0.075, 13.693], [6.334, 0.602, 7.135], [0.044, 8.383, 9.249], [7.275, 6.36, 9.801], [7.948, 3.722, 12.082], [0.862, 6.271, 12.948], [8.33, 4.993, 7.838], [7.31, 4.896, 9.102], [0.077, 1.457, 9.123], [3.698, 7.553, 9.278], [8.12, 8.861, 10.024], [0.664, 2.645, 10.074], [10.016, 8.405, 7.726], [2.273, 7.023, 6.955], [2.165, 5.665, 6.057], [6.17, 5.039, 14.364], [5.89, 4.426, 8.422], [10.462, 2.546, 6.134], [2.137, 4.033, 8.127], [7.879, 7.685, 5.912], [7.346, 0.773, 12.559], [8.198, 4.75, 6.221], [9.816, 9.944, 7.225], [5.176, 10.099, 6.583], [4.969, 8.501, 6.805], [7.59, 0.715, 6.117], [8.638, 1.013, 16.9], [7.064, 2.387, 12.514], [8.616, 7.689, 7.35], [3.04, 0.317, 14.515], [1.839, 5.119, 12.3], [7.722, 7.523, 10.872], [2.608, 6.528, 8.48], [7.588, 3.928, 10.452], [9.007, 10.452, 5.9], [1.701, 3.741, 13.16], [3.275, 2.881, 10.262], [7.845, 10.415, 9.829], [0.738, 9.46, 11.498], [3.49, 7.952, 6.361], [3.702, 7.462, 16.762], [3.404, 5.531, 12.649], [9.172, 0.892, 9.749], [10.02, 1.391, 17.696], [8.546, 9.016, 5.148], [4.689, 8.214, 17.782], [6.987, 0.029, 8.5], [0.841, 7.789, 7.005], [8.214, 6.169, 5.378], [1.482, 3.083, 5.774], [4.343, 6.748, 10.486], [2.719, 9.28, 14.218], [6.249, 7.796, 6.067], [5.566, 3.624, 7.023], [2.002, 3.644, 9.727], [7.175, 4.862, 13.004], [1.163, 0.261, 9.225], [2.477, 4.132, 6.542], [10.492, 2.224, 7.717], [9.428, 3.567, 12.59], [1.099, 9.043, 14.143], [2.708, 8.76, 9.775], [5.19, 3.745, 14.387], [5.664, 2.043, 7.335], [4.088, 3.887, 6.394], [4.992, 8.235, 8.394], [1.191, 9.301, 9.948], [6.736, 4.058, 5.974], [1.636, 4.938, 10.688], [9.41, 3.754, 5.791], [3.63, 0.509, 21.838], [9.148, 0.454, 19.819], [2.218, 5.766, 22.323], [5.449, 6.462, 14.063], [4.384, 6.043, 16.497], [8.839, 2.267, 23.802], [8.84, 9.263, 23.804], [2.443, 3.9, 18.115], [1.103, 0.516, 22.037], [6.354, 4.018, 22.038], [0.781, 9.267, 23.849], [3.836, 4.105, 19.606], [10.134, 0.516, 23.43], [4.92, 2.325, 19.908], [2.442, 5.793, 20.111], [2.219, 9.266, 22.323], [7.846, 0.328, 18.208], [8.84, 5.768, 23.805], [5.094, 3.765, 17.804], [8.891, 3.913, 19.775], [2.499, 9.246, 20.164], [7.038, 5.268, 15.734], [8.172, 5.752, 20.28], [6.667, 9.37, 16.206], [3.687, 7.646, 19.722], [6.356, 2.331, 18.451], [8.882, 7.51, 21.845], [3.589, 9.264, 23.796], [8.882, 0.511, 21.846], [0.78, 2.267, 23.85], [7.897, 9.431, 14.674], [2.296, 0.731, 18.198], [6.19, 5.568, 17.642], [6.355, 0.518, 22.037], [3.629, 4.013, 21.84], [1.101, 4.016, 22.035], [4.882, 7.516, 23.424], [10.43, 4.122, 18.568], [7.47, 9.267, 22.33], [2.217, 2.267, 22.322], [10.113, 9.341, 19.384], [6.028, 2.266, 23.851], [4.948, 5.864, 19.36], [7.663, 2.229, 20.106], [10.252, 2.14, 20.152], [4.882, 0.515, 23.423], [10.134, 4.016, 23.429], [6.356, 9.292, 18.321], [7.255, 7.379, 18.29], [1.104, 7.515, 22.036], [6.355, 7.518, 22.039], [1.155, 2.354, 18.697], [4.882, 4.016, 23.424], [6.029, 5.766, 23.852], [3.134, 8.374, 15.585], [8.822, 7.593, 19.647], [0.973, 5.449, 16.127], [7.469, 2.267, 22.329], [3.587, 2.264, 23.793], [3.589, 5.767, 23.794], [0.782, 5.765, 23.849], [10.134, 7.515, 23.429], [9.182, 10.443, 15.823], [1.15, 5.657, 18.024], [3.631, 7.512, 21.838], [2.457, 2.316, 20.235], [9.064, 7.879, 14.258], [8.879, 4.014, 21.846], [7.469, 5.767, 22.331], [6.029, 9.268, 23.851], [3.749, 0.509, 19.651], [5.215, 0.619, 18.019], [5.001, 9.305, 19.904], [6.519, 7.883, 11.901], [4.686, 7.182, 12.393], [7.656, 9.3, 20.168], [0.506, 1.673, 12.535], [2.468, 7.334, 17.881], [9.09, 7.115, 11.636], [2.999, 4.472, 15.171], [7.476, 2.041, 16.497], [10.185, 6.919, 18.401], [5.122, 1.03, 15.472], [10.462, 8.071, 12.762], [0.885, 9.358, 17.303], [3.519, 8.638, 12.964], [8.801, 0.226, 13.027], [9.561, 5.344, 14.543], [4.764, 3.502, 11.81], [7.502, 4.142, 18.334]]}, "structure_after_r2SCAN": {"cell_angstrom": [10.5, 10.5, 29.0], "elements": "O O O Si O O Si O O Si Si Si O O Si Si O Si O Si O Si Si Si O O Si O Si O O O Si Si O O Si O O Si O O Si O O O O O O O O O O Si O Si Si O O Si O O O O O O O O Si O O O O Hf Hf O O O O O O O O Hf Hf O O Hf O O O Hf O O O O Hf Hf O O O O Hf O Hf O O O Hf O Hf Hf O O O O O Hf Hf Hf O O O Hf Hf O O Hf O Hf O O O Hf O Hf O O O O Hf O Hf O O O Sn O Sr O O Sr O O Sr Sn Sr O O Sr Sr O", "tags": "011011110011110001000010000011011101011110111101000011001110011110001010212112212221211212111111112222111222212212111221122122111222221121122211111111111111111111", "positions_angstrom": [[9.99, 1.163, 5.345], [6.916, 0.475, 10.954], [6.394, 0.114, 13.546], [6.334, 0.602, 7.135], [0.071, 8.39, 9.243], [7.268, 6.356, 9.805], [8.022, 3.728, 12.022], [0.853, 6.372, 12.82], [8.33, 4.993, 7.838], [7.31, 4.896, 9.102], [0.115, 1.462, 9.118], [3.706, 7.542, 9.257], [8.172, 8.885, 9.969], [0.707, 2.642, 10.072], [10.016, 8.405, 7.726], [2.273, 7.023, 6.955], [2.165, 5.665, 6.057], [6.251, 5.163, 14.184], [5.89, 4.426, 8.422], [10.462, 2.546, 6.134], [2.137, 4.033, 8.127], [7.879, 7.685, 5.912], [7.343, 0.832, 12.454], [8.198, 4.75, 6.221], [9.816, 9.944, 7.225], [5.176, 10.099, 6.583], [4.969, 8.501, 6.805], [7.59, 0.715, 6.117], [8.641, 1.272, 16.584], [7.089, 2.443, 12.47], [8.616, 7.689, 7.35], [2.888, 0.578, 14.08], [1.86, 5.206, 12.276], [7.72, 7.571, 10.824], [2.608, 6.528, 8.48], [7.628, 3.909, 10.398], [9.007, 10.452, 5.9], [1.699, 3.872, 13.185], [3.308, 2.898, 10.26], [7.88, 10.438, 9.796], [0.769, 9.511, 11.469], [3.49, 7.952, 6.361], [3.801, 7.752, 16.489], [3.401, 5.678, 12.632], [9.21, 0.899, 9.721], [10.02, 1.787, 17.293], [8.546, 9.016, 5.148], [4.78, 8.408, 17.581], [6.987, 0.029, 8.5], [0.841, 7.789, 7.005], [8.214, 6.169, 5.378], [1.482, 3.083, 5.774], [4.375, 6.695, 10.431], [2.725, 9.486, 13.971], [6.249, 7.796, 6.067], [5.566, 3.624, 7.023], [2.027, 3.648, 9.725], [7.28, 4.939, 12.865], [1.207, 0.266, 9.183], [2.477, 4.132, 6.542], [10.492, 2.224, 7.717], [9.496, 3.552, 12.525], [1.149, 9.066, 14.109], [2.731, 8.748, 9.777], [5.246, 3.896, 14.188], [5.664, 2.043, 7.335], [4.088, 3.887, 6.394], [4.992, 8.235, 8.394], [1.221, 9.317, 9.922], [6.736, 4.058, 5.974], [1.68, 4.952, 10.669], [9.41, 3.754, 5.791], [3.687, 0.77, 21.527], [9.184, 0.723, 19.522], [2.274, 6.026, 22.012], [5.579, 6.602, 13.873], [4.447, 6.315, 16.226], [8.895, 2.528, 23.492], [8.897, 9.524, 23.493], [2.495, 4.139, 17.78], [1.159, 0.777, 21.727], [6.41, 4.278, 21.727], [0.837, 9.527, 23.539], [3.88, 4.344, 19.293], [10.191, 0.776, 23.119], [4.966, 2.577, 19.603], [2.474, 6.056, 19.782], [2.275, 9.526, 22.012], [7.87, 0.629, 17.924], [8.896, 6.028, 23.494], [5.123, 4.032, 17.519], [8.93, 4.166, 19.471], [2.534, 9.503, 19.854], [7.109, 5.427, 15.546], [8.233, 6.011, 19.963], [6.661, 9.557, 16.024], [3.727, 7.907, 19.428], [6.387, 2.582, 18.148], [8.938, 7.771, 21.535], [3.645, 9.524, 23.485], [8.939, 0.772, 21.536], [0.837, 2.527, 23.54], [7.905, 9.511, 14.521], [2.31, 0.989, 17.862], [6.239, 5.842, 17.399], [6.411, 0.779, 21.727], [3.686, 4.274, 21.529], [1.158, 4.276, 21.724], [4.939, 7.776, 23.114], [10.502, 4.426, 18.336], [7.527, 9.528, 22.02], [2.273, 2.528, 22.012], [10.14, 9.631, 19.031], [6.085, 2.527, 23.54], [4.997, 6.102, 19.114], [7.704, 2.475, 19.808], [10.303, 2.381, 19.823], [4.938, 0.776, 23.112], [10.191, 4.276, 23.118], [6.404, 9.554, 18.088], [7.327, 7.634, 18.014], [1.16, 7.776, 21.726], [6.412, 7.778, 21.729], [1.184, 2.618, 18.366], [4.939, 4.276, 23.113], [6.085, 6.026, 23.541], [3.4, 8.815, 15.362], [8.886, 7.85, 19.338], [1.061, 5.687, 15.884], [7.525, 2.528, 22.019], [3.644, 2.525, 23.483], [3.646, 6.028, 23.484], [0.838, 6.025, 23.539], [10.191, 7.776, 23.118], [9.186, 10.597, 15.621], [1.216, 5.944, 17.763], [3.688, 7.772, 21.528], [2.493, 2.576, 19.908], [9.111, 7.963, 14.226], [8.936, 4.275, 21.536], [7.526, 6.027, 22.021], [6.085, 9.529, 23.54], [3.764, 0.761, 19.333], [5.225, 0.855, 17.738], [5.035, 9.579, 19.652], [6.486, 8.023, 11.766], [4.68, 7.312, 12.294], [7.714, 9.556, 19.869], [0.695, 1.723, 12.563], [2.524, 7.628, 17.545], [9.061, 7.173, 11.634], [3.093, 4.561, 15.122], [7.437, 2.236, 16.142], [10.253, 7.218, 18.08], [5.066, 1.157, 15.198], [10.455, 8.149, 12.711], [0.861, 9.556, 16.912], [3.51, 8.804, 12.735], [8.793, 0.249, 12.904], [9.623, 5.393, 14.402], [4.893, 3.804, 11.55], [7.538, 4.373, 18.049]]}, "run_times": ["melt and quench of 2 cells with the learned potential PET-MAD, 64 runs (162 atoms): 2,131 to 4,715 s each on 4 vCPUs (AMD EPYC, Intel Xeon).", "r²SCAN relaxation, 127 runs (162 atoms): 116 to 2,075 s each on 16 vCPUs (AMD EPYC, Intel Xeon).", "HSE06 single point, 3 runs (162 atoms): 518 to 958 s each on 16 vCPUs (AMD EPYC)."]}